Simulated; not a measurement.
{"formula": "MnGaSe3", "space_group": "Pnma", "property": "phonon spectrum", "method": {"name": "harmonic phonons by finite displacements in r²SCAN", "program": "The DFT code for the forces and phonopy 4.13 for the interpolation, with our own scripts for the force constants and sums", "known_error": "In our tests on crystals that r²SCAN makes magnetic metals, the highest optical frequency at Γ, without any longitudinal shift, was typically 4% from the measured one and at worst 19% (12 crystals), but it gave a stable ferromagnet (hcp Co) a large imaginary mode in two programs."}, "notes": ["The force constants are from frozen waves at 8 distinct wavevectors, on a superlattice that is at least 7 Å across. The softest waves were calculated again with more k-points.", "The electrons are smeared by 0.15 eV, which weakens any anomaly that comes from the Fermi surface.", "The sums over the modes are given whether or not the crystal survives to each temperature, and leave out anharmonicity, thermal expansion, the electrons' part and the spins' part.", "The k-points can move a metal's low modes far: in our tests a denser mesh raised one by half in one metal, and made a large imaginary one real in another.", "An instability that the Fermi surface causes between the calculated wavevectors could be missed, as could a weak one to a uniform strain.", "The Debye temperature is that of a Debye spectrum with the same mean frequency, and can lie far from the usual one, which rests on the sound waves.", "Wavevectors q are in the reciprocal axes of the conventional cell.", "The remaining notes are on the crystal's structure and ground state.", "Without a U, r²SCAN can turn an insulating sulfide or selenide with moments into a metal, as r²SCAN did GaV₄S₈ in our tests, though most such metals had no gap in HSE06 either.", "r²SCAN can give a metal moments that are too large, or that the real one lacks, and can choose the wrong order."], "caution": "Some of these results are doubtful; see the notes after them.", "values": {"has_imaginary_modes": false, "highest_frequency_cm-1": 270, "optical_frequencies_at_gamma_cm-1": [22, 34, 36, 40, 42, 46, 50, 64, 64, 67, 71, 76, 78, 82, 84, 86, 94, 101, 105, 108, 109, 112, 117, 121, 122, 135, 136, 137, 147, 172, 172, 174, 174, 189, 191, 195, 197, 205, 205, 207, 207, 217, 217, 224, 225, 225, 226, 226, 230, 253, 254, 254, 254, 266, 266, 266, 270], "frequencies_at_zone_boundary_cm-1": {"q = (1/2, 0, 1/2)": [20, 20, 23, 23, 30, 30, 39, 39, 43, 43, 62, 62, 73, 73, 82, 82, 82, 82, 88, 88, 102, 102, 106, 106, 114, 114, 121, 121, 135, 135, 138, 138, 174, 174, 174, 174, 193, 193, 193, 193, 205, 205, 207, 207, 217, 217, 225, 225, 225, 225, 228, 228, 253, 253, 254, 254, 266, 266, 267, 267], "q = (0, 0, 1/2)": [21, 21, 24, 24, 29, 29, 42, 42, 44, 44, 59, 59, 73, 73, 76, 76, 84, 84, 85, 85, 104, 104, 111, 111, 114, 114, 120, 120, 133, 133, 143, 143, 172, 172, 175, 175, 189, 189, 196, 196, 205, 205, 207, 207, 218, 218, 225, 225, 226, 226, 227, 227, 252, 252, 256, 256, 264, 264, 269, 269], "q = (1/2, 0, 0)": [27, 27, 30, 30, 34, 34, 40, 40, 42, 42, 52, 52, 76, 76, 78, 78, 80, 80, 90, 90, 105, 105, 108, 108, 114, 114, 121, 121, 133, 133, 140, 140, 172, 172, 174, 174, 189, 189, 197, 197, 205, 205, 207, 207, 218, 218, 225, 225, 225, 225, 227, 227, 253, 253, 256, 256, 264, 264, 268, 268], "q = (1/2, 1/2, 1/2)": [60, 60, 60, 60, 72, 72, 72, 72, 74, 74, 74, 74, 92, 92, 92, 92, 109, 109, 109, 109, 114, 114, 114, 114, 121, 121, 121, 121, 136, 136, 136, 136, 171, 171, 171, 171, 189, 189, 189, 189, 200, 200, 200, 200, 215, 215, 215, 215, 244, 244, 244, 244, 248, 248, 248, 248, 258, 258, 258, 258], "q = (0, 1/2, 1/2)": [60, 60, 63, 63, 70, 70, 74, 74, 77, 77, 79, 79, 84, 84, 90, 90, 106, 106, 114, 114, 116, 116, 117, 117, 122, 122, 122, 122, 135, 135, 136, 136, 172, 172, 172, 172, 186, 186, 191, 191, 198, 198, 202, 202, 213, 213, 218, 218, 243, 243, 246, 246, 246, 246, 248, 248, 258, 258, 259, 259], "q = (0, 1/2, 0)": [62, 62, 67, 67, 70, 70, 70, 70, 76, 76, 76, 76, 91, 91, 93, 93, 107, 107, 107, 107, 114, 114, 118, 118, 121, 121, 124, 124, 137, 137, 137, 137, 169, 169, 174, 174, 187, 187, 190, 190, 198, 198, 202, 202, 212, 212, 218, 218, 243, 243, 244, 244, 247, 247, 249, 249, 258, 258, 258, 258], "q = (1/2, 1/2, 0)": [63, 63, 63, 63, 69, 69, 69, 69, 78, 78, 78, 78, 86, 86, 86, 86, 111, 111, 111, 111, 117, 117, 117, 117, 120, 120, 120, 120, 135, 135, 135, 135, 171, 171, 171, 171, 190, 190, 190, 190, 200, 200, 200, 200, 215, 215, 215, 215, 245, 245, 245, 245, 247, 247, 247, 247, 258, 258, 258, 258]}, "dispersion_cm-1": {"(ζ, 0, 0)": {"ζ = 0": [0, 0, 0, 22, 34, 36, 40, 42, 46, 50, 64, 65, 67, 71, 76, 78, 82, 84, 86, 94, 101, 105, 107, 109, 112, 117, 121, 122, 135, 136, 137, 147, 172, 172, 174, 174, 189, 191, 195, 197, 205, 205, 207, 207, 217, 217, 224, 225, 225, 226, 226, 230, 253, 253, 254, 254, 266, 266, 266, 270], "ζ = 1/4*": [14, 17, 22, 26, 34, 35, 40, 40, 43, 49, 58, 59, 70, 75, 76, 79, 81, 83, 90, 91, 102, 104, 107, 111, 113, 116, 119, 122, 133, 136, 137, 144, 172, 172, 174, 174, 188, 192, 194, 198, 205, 205, 207, 207, 218, 218, 225, 225, 225, 225, 226, 229, 253, 253, 255, 255, 264, 266, 267, 269], "ζ = 1/2": [27, 27, 30, 30, 34, 34, 40, 40, 42, 42, 52, 52, 76, 76, 78, 78, 80, 80, 90, 90, 105, 105, 108, 108, 114, 114, 121, 121, 133, 133, 140, 140, 172, 172, 174, 174, 189, 189, 197, 197, 205, 205, 207, 207, 218, 218, 225, 225, 225, 225, 227, 227, 253, 253, 256, 256, 264, 264, 268, 268]}, "(0, ζ, 0)": {"ζ = 0": [0, 0, 0, 22, 34, 36, 40, 42, 46, 50, 64, 65, 67, 71, 76, 78, 82, 84, 86, 94, 101, 105, 107, 109, 112, 117, 121, 122, 135, 136, 137, 147, 172, 172, 174, 174, 189, 191, 195, 197, 205, 205, 207, 207, 217, 217, 224, 225, 225, 226, 226, 230, 253, 253, 254, 254, 266, 266, 266, 270], "ζ = 1/4*": [24, 31, 33, 43, 54, 55, 56, 59, 62, 68, 68, 70, 72, 84, 85, 87, 99, 100, 106, 106, 107, 114, 116, 120, 122, 126, 126, 131, 134, 140, 140, 141, 168, 170, 172, 176, 186, 186, 188, 190, 204, 205, 207, 208, 213, 214, 217, 219, 237, 238, 239, 241, 250, 251, 251, 253, 254, 255, 257, 262], "ζ = 1/2": [62, 62, 67, 67, 70, 70, 70, 70, 76, 76, 76, 76, 91, 91, 93, 93, 107, 107, 107, 107, 114, 114, 118, 118, 121, 121, 124, 124, 137, 137, 137, 137, 169, 169, 174, 174, 187, 187, 190, 190, 198, 198, 202, 202, 212, 212, 218, 218, 243, 243, 244, 244, 247, 247, 249, 249, 258, 258, 258, 258]}, "(0, 0, ζ)": {"ζ = 0": [0, 0, 0, 22, 34, 36, 40, 42, 46, 50, 64, 65, 67, 71, 76, 78, 82, 84, 86, 94, 101, 105, 107, 109, 112, 117, 121, 122, 135, 136, 137, 147, 172, 172, 174, 174, 189, 191, 195, 197, 205, 205, 207, 207, 217, 217, 224, 225, 225, 226, 226, 230, 253, 253, 254, 254, 266, 266, 266, 270], "ζ = 1/4*": [12, 13, 17, 22, 32, 33, 41, 42, 45, 50, 58, 63, 69, 76, 77, 78, 80, 83, 85, 91, 102, 106, 109, 109, 113, 116, 120, 122, 134, 134, 139, 145, 172, 172, 174, 175, 189, 190, 195, 196, 205, 205, 207, 207, 217, 218, 225, 225, 225, 226, 226, 229, 252, 253, 255, 255, 265, 265, 267, 270], "ζ = 1/2": [21, 21, 24, 24, 29, 29, 42, 42, 44, 44, 59, 59, 73, 73, 76, 76, 84, 84, 85, 85, 104, 104, 111, 111, 114, 114, 120, 120, 133, 133, 143, 143, 172, 172, 175, 175, 189, 189, 196, 196, 205, 205, 207, 207, 218, 218, 225, 225, 226, 226, 227, 227, 252, 252, 256, 256, 264, 264, 269, 269]}}, "density_of_states": {"bin_width_cm-1": 20, "percent_of_modes": [1, 4, 6, 11, 7, 11, 11, 1, 7, 8, 11, 5, 14, 2]}, "mean_frequency_cm-1": 149, "mean_frequency_by_element_cm-1": {"Mn": 170, "Ga": 172, "Se": 135}, "debye_temperature_of_the_mean_frequency_K": 287, "widest_gap_cm-1": 21, "branch_groups": [{"branches": 32, "range_cm-1": [0, 147], "kinetic_energy_percent": {"Se": 73, "Ga": 17, "Mn": 10}}, {"branches": 4, "range_cm-1": [168, 177], "kinetic_energy_percent": {"Mn": 52, "Se": 43}}, {"branches": 24, "range_cm-1": [185, 270], "kinetic_energy_percent": {"Se": 45, "Mn": 28, "Ga": 27}}], "zero_point_energy_meV_per_atom": 27.8, "vibrational_free_energy_meV_per_atom": {"50 K": 27, "100 K": 21, "200 K": -2, "298 K": -35, "600 K": -183, "1000 K": -438}, "vibrational_entropy_J_per_K_mol_atoms": {"50 K": 5.7, "100 K": 14.7, "200 K": 28.5, "298 K": 37.7, "600 K": 54.7, "1000 K": 67.3}, "isochoric_heat_capacity_J_per_K_mol_atoms": {"50 K": 8.9, "100 K": 16.9, "200 K": 22.3, "298 K": 23.7, "600 K": 24.6, "1000 K": 24.8}, "isochoric_specific_heat_at_298_K_J_per_g_K": 0.327, "mean_on_site_force_constant_N_per_m": {"Mn": 106, "Ga": 150, "Se": 106}, "rms_displacement_along_one_axis_at_298_K_Å": null, "rms_displacement_along_one_axis_at_0_K_Å": null, "rms_displacement_by_axis_at_298_K_Å": null}, "structure": {"cell": {"a": 10.277, "b": 3.768, "c": 12.683}, "sites": [["Mn", "4c", 0.0983, 0.25, 0.1166], ["Ga", "4c", 0.2687, 0.25, 0.7976], ["Se", "4c", 0.0766, 0.25, 0.9063], ["Se", "4c", 0.0875, 0.25, 0.3247], ["Se", "4c", 0.2318, 0.25, 0.6102]], "relaxed_in": "r²SCAN", "starting_structure": "a calculated one from the Alexandria database"}, "ground_state": {"method": "r²SCAN", "program": "dft", "energy_above_hull_meV_per_atom": 32, "magnetic_order": "ferromagnetic", "kind_of_order_is_decided_in_this_method": false}, "notes_on_the_results": {"notes": ["No mode is imaginary at the wavevectors that were calculated. Between them the interpolation dips to 6i cm⁻¹ in a few modes, which is probably its own error.", "The zone's boundary is listed only where a wave doubles the cell. The softest mode there has 68% of its kinetic energy on Se, 18% on Mn and 14% on Ga.", "The displacements are unsettled and may be far off, and the sums at 50 to 200 K are less sure than the rest, since they rest on the longest waves, which the interpolation makes too soft.", "The forces are those of its calculated ferromagnetic order at 0 K.", "The dispersion's lines are in the reciprocal axes of the conventional cell, and run from Γ up to the wave that doubles the primitive cell. A point with * is interpolated, which is least sure for the lowest branches, and can make a real mode imaginary. On a superlattice under 10 Å across, a low mode with * can be off by half or more, as one was in our test of HfVGe. Here the interpolation may well make the lowest modes too soft.", "The remaining notes are on the crystal's structure and ground state.", "Started from a learned potential's guess instead, DFT relaxes the crystal into another form, with space group Pnma and 25.40 Å³ per atom, which is 4 meV per atom lower."]}, "run_times": {"this_property": ["r²SCAN single point, 114 runs (spin-polarised): from 42 s (20 atoms, 96 k-points) to 7.0 min (40 atoms, 160 k-points) on 16 vCPUs (AMD EPYC), summing to 5.7 h.", "phonopy, phonon spectrum and thermal properties from given force constants (20 atoms): 2 s on 4 vCPUs (AMD EPYC).", "phonopy, phonon density of states from given force constants (20 atoms): 1 s on 4 vCPUs (AMD EPYC).", "phonopy, phonon dispersion from given force constants (20 atoms): 2 s on 4 vCPUs (AMD EPYC).", "Together these used 92 vCPU-hours."]}}